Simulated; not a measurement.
{"property": "capture of carriers at a defect's level", "host": "4H-SiC", "formula": "SiC", "space_group": "P6_3mc", "defect": "a vacancy of Si next to a vacancy of Si", "symbol": "v_Si–v_Si", "level": "(-2/-3)", "lies_on": "the hexagonal site of Si and the quasi-cubic site of Si", "method": "Every value is calculated by DFT, and not measured, in our plane-wave PAW DFT code. Each is under its method's name: the screened hybrid HSE06; DD-r²SCAN, which is r²SCAN with a share of 1/ε∞ = 0.151 of unscreened exact exchange; the middle-range hybrid HISS; or plain r²SCAN, whose gap is too narrow. The cell has 160 sites, on r²SCAN's lattice, with a shifted 2×2×2 k-mesh and smooth cutoffs centred on 390 eV (HSE06, DD-r²SCAN, HISS and r²SCAN). Each charge's start came from a search of many sites, shapes and spins in r²SCAN and HSE06, on an earlier build. HSE06 relaxed those starts. To find two states that a downhill path joins, one charge's structure is then given the other charge and relaxed. Each method relaxed both states at those spins, and followed each along the line through the minima, with closed shells kept unpolarised. Lower electronic states were searched for at both minima's structures, and not at the other points. The points take a looser SCF tolerance than the default, which moved a test's energy by under 0.2 meV. Where the carrier leaves its orbital on the defect, the difference of the two curves is extended as a straight line. Levels have Kumagai and Oba's correction (Phys. Rev. B 89, 195205), and count from that method's own band edges. The ions beyond the cell are added, as a second vibration that a point charge displaces, to the relaxation energies, Huang–Rhys factors, light, barriers and cross-sections. Cross-sections follow Alkauskas, Yan and Van de Walle (Phys. Rev. B 90, 075202), on each method's anharmonic curves. All take HSE06's electron–phonon coupling with the bands within 26 meV of the edge, uncorrected for the cell's charge, and a point charge's Sommerfeld factor at HSE06's harmonic mean mass. That analysis is by our own code. There is no spin–orbit coupling, dispersion term, vibrational entropy or narrowing of the gap by vibrations.", "lab_check": {"result": "This kind missed most of the marks that were set before it was compared with measurements. Only its levels passed. The figures are HSE06's, mostly for Si, Ge and GaN, and no gate oxide or silicon nitride was checked.", "levels": "Passed in HSE06 and DD-r²SCAN, and missed in the other two. 55 of 57 were found, and missed by 0.13 eV on average (10% of the gap), and by up to 0.67. DD-r²SCAN's missed by 0.13, HISS's by 0.18 and r²SCAN's by 0.28. Differences within a host missed by 0.14 eV, which is 90% of their mean size, though those over 0.2 eV had the right sign in 93% of pairs. The only three in oxides (Ga₂O₃ and ZnO) were all about 0.4 eV too shallow (34 to 71% of their depth). HSE06's gaps of GaN and AlN are 8% too narrow, and the other hybrids' 5 to 16% too wide. Oxides' gaps may be further off.", "relaxation_energies": "Missed. 20 were too large by 0.17 eV on average (53% of the measured mean), as an offset and not a factor, and the other hybrids' were larger still. In GaN about 0.07 eV of that comes from how the measured ones are defined. Changes within a host were good to 28%, and those over 0.1 eV had the right sign in 96% of pairs. Ten phonon energies were 37% too low, largely as they leave out the ions beyond the cell.", "light": "Missed. All 16 energies were too low, by 0.45 eV on average (17%; DD-r²SCAN's missed by 12% and HISS's by 11%) and by up to 1.3 in ZnO, though changes over 0.2 eV within a host all had the right sign. Ten widths in GaN were within 11% on average, but their order was unreliable.", "cross_sections": "Missed badly. 30 of 44 got a value. The 16 that release under three times their relaxation energy were off by a median factor of 10, and by up to 10⁵. The other 14 were off by a median factor of about 6,000, and by up to 10¹⁰ or more, nearly all too low, as were all 7 at attractive centres.", "barriers": "Missed. The cross-sections' own had a value for only 11, which missed by 0.02 eV on average, or as much as their size. Of the 16 classical barriers on the curves, 8 were under 0.1 eV, and the rest were 0.12 to 2.3 eV. So a high barrier or a small cross-section here doesn't show that the real capture is slow."}, "known_error": "A random sample, of 69 levels of 25 defects, was repeated in HSE06 in a cell about twice as large, at one k-point. In gaps over 2 eV the levels moved by 0.3% of the gap on average, the relaxation energies by 1.5% of their mean and the barriers by 5% of theirs. In narrower gaps those were 1.3%, 7% and 27%, the last mostly in a few cases. Cross-sections typically moved under twofold, but at worst by over 10⁵ (in Ge). By the later, fuller set of those repeats, about one in nine distances between the minima, and one in seven Huang–Rhys factors, moved by 10% or more. Searching 26 crossings in all coordinates changed their barriers by about 20% of their mean, and lowered 5 by over 0.1 eV. In a small cell, VASP's HSE06 repeated 172 sums of the two relaxation energies to 0.3% of their mean in the wider gaps, and to 0.5% in the narrower. In one more it ended in another electronic state, and was 55% higher. A barrier that rests on an extended curve is rough. Searching 61 defects again, with three times the random moves, found a lower state at 7 of their 183 stable charges (4%).", "definitions": "Q is the mass-weighted distance along the straight line from the higher charge's minimum (x = 0) to the lower's (x = 1). A charge's relaxation energy is its energy at the other's structure above its own minimum. Its phonon energy is from the cell's curvature along Q about that minimum, and its Huang–Rhys factor counts the phonons in its relaxation. A barrier on the curves is the least classical energy at which the two states meet, with the carrier at its band's edge. Tunnelling or a crossing off the line can make a real activation energy far lower, and a repulsive centre's field adds to it. Marcus's is (released − λ)²/4λ, for the mean relaxation energy λ, where the two are within twofold. A capture is inverted if it releases more than the final charge's relaxation energy. Light's energies are vertical ones, between the level and that band's edge. They're given where they lie in the gap and both charges keep the carrier on the defect, and don't show that it glows. A width is at half height, for a Gaussian. It takes one vibration along the line for all those in the cell, and so is narrower than they would give wherever soft and stiff ones both take part. A cross-section is for direct capture by many phonons alone, into one final structure, and is the coefficient over √(3kT/m), with the density-of-states mass. It leaves out capture through excited or hydrogen-like states, other vibrations, Auger capture and light, so a real one can be far larger. The carrier is taken to be in its band, though many oxides trap holes by themselves. A host's atom between the sites, with an empty site beside it, has sometimes just swung aside by about 1 Å, with its bonds whole. A small v is a vacancy.", "notes_with_values_in_HSE06_unless_they_name_another_method": ["Some of these results are doubtful; see the notes after them."], "band_gap_eV": {"HSE06": 3.14, "DD-r²SCAN": 3.5, "HISS": 3.68, "r²SCAN": 2.61}, "level_above_valence_band_eV": {"HSE06": 2.67, "DD-r²SCAN": 2.84, "HISS": 3.0, "r²SCAN": 2.29}, "distance_between_the_minima_u½Å": {"HSE06": 0.72, "DD-r²SCAN": 0.75, "HISS": 0.8, "r²SCAN": 0.64}, "longest_move_of_an_atom_Å": {"HSE06": 0.05, "DD-r²SCAN": 0.05, "HISS": 0.06, "r²SCAN": 0.05}, "part_of_each_relaxation_energy_from_ions_beyond_the_cell_eV": 0.09, "states": [{"charge": -2, "net_spin_μB": 6, "structure_in_HSE06": "A 4-fold site of Si is empty. A 4-fold site of Si is empty. The two empty sites are 3.08 Å apart.", "relaxation_energy_eV": {"HSE06": 0.32, "DD-r²SCAN": 0.34, "HISS": 0.39, "r²SCAN": 0.27}, "phonon_energy_meV": {"HSE06": 60, "DD-r²SCAN": 60, "HISS": 61, "r²SCAN": 60}, "Huang_Rhys_factor": {"HSE06": 4.6, "DD-r²SCAN": 5.0, "HISS": 5.7, "r²SCAN": 3.8}}, {"charge": -3, "net_spin_μB": 5, "structure_in_HSE06": "A 4-fold site of Si is empty. A 4-fold site of Si is empty. The two empty sites are 3.08 Å apart.", "relaxation_energy_eV": {"HSE06": 0.32, "DD-r²SCAN": 0.35, "HISS": 0.42, "r²SCAN": 0.24}, "phonon_energy_meV": {"HSE06": 64, "DD-r²SCAN": 65, "HISS": 68, "r²SCAN": 61}, "Huang_Rhys_factor": {"HSE06": 4.3, "DD-r²SCAN": 4.7, "HISS": 5.6, "r²SCAN": 3.1}}], "electron_capture": {"reaction": "v_Si–v_Si(-2) + e⁻ → v_Si–v_Si(-3)", "centre": "repulsive", "energy_released_eV": {"HSE06": 0.47, "DD-r²SCAN": 0.67, "HISS": 0.68, "r²SCAN": 0.31}, "barrier_rests_on_an_extended_curve_in": "HSE06, DD-r²SCAN, HISS and r²SCAN", "barrier_on_the_curves_eV": {"HSE06": 0.02, "DD-r²SCAN": 0.08, "HISS": 0.04, "r²SCAN": 0.01}, "Marcus's_barrier_eV": {"HSE06": 0.02, "DD-r²SCAN": 0.07, "HISS": 0.05, "r²SCAN": 0.0}, "emitted_light_eV": {"HSE06": 0.16, "DD-r²SCAN": 0.32, "HISS": 0.26, "r²SCAN": 0.08}, "absorbed_light_that_frees_the_carrier_eV": {"HSE06": 0.8, "DD-r²SCAN": 1.01, "HISS": 1.07, "r²SCAN": 0.59}, "direct_multiphonon_cross_section_at_300_K_cm²": {"HSE06": 1.4e-19, "DD-r²SCAN": 5.8e-20, "HISS": 1.1e-19, "r²SCAN": 1.6e-19}, "its_range_among_the_hybrids_in_decades": 0.4, "in_HSE06": {"coupling_eV_per_u½Å": 0.022, "coupling_taken_at": "v_Si–v_Si(-3)", "Sommerfeld_factor_at_300_K": 0.00034, "coefficient_at_300_K_cm³_per_s": 2.8e-12, "cross_section_cm²": {"150 K": 1.2e-20, "450 K": 4.4e-19}, "its_activation_energy_near_300_K_eV": 0.08}}, "hole_capture": {"reaction": "v_Si–v_Si(-3) + h⁺ → v_Si–v_Si(-2)", "centre": "attractive", "energy_released_eV": {"HSE06": 2.67, "DD-r²SCAN": 2.84, "HISS": 3.0, "r²SCAN": 2.29}, "barrier_rests_on_an_extended_curve_in": "HSE06, DD-r²SCAN, HISS and r²SCAN", "barrier_on_the_curves_eV": {"HSE06": "over 2.5", "DD-r²SCAN": "over 2.5", "HISS": "over 2.5", "r²SCAN": "over 2.5"}, "Marcus's_barrier_eV": {"HSE06": "over 2.5", "DD-r²SCAN": "over 2.5", "HISS": "over 2.5", "r²SCAN": "over 2.5"}, "emitted_light_eV": {"HSE06": 2.35, "DD-r²SCAN": 2.49, "HISS": 2.61, "r²SCAN": 2.02}, "its_width_at_0_K_eV": {"HSE06": 0.37, "DD-r²SCAN": 0.38, "HISS": 0.41, "r²SCAN": 0.35}, "absorbed_light_that_frees_the_carrier_eV": {"HSE06": 2.98, "DD-r²SCAN": 3.18, "HISS": 3.42, "r²SCAN": 2.53}, "doubts_on_the_cross_section": "In HSE06 the capture releases over three times its relaxation energy, where one vibration gives far too little, and other routes usually take over. An attractive centre often captures much faster through its hydrogen-like states.", "direct_multiphonon_cross_section_at_300_K_cm²": {"HSE06": "under 1e-24", "DD-r²SCAN": "under 1e-24", "HISS": "under 1e-24", "r²SCAN": "under 1e-24"}, "in_HSE06": {"coupling_eV_per_u½Å": 0.015, "coupling_taken_at": "v_Si–v_Si(-2)", "Sommerfeld_factor_at_300_K": 40.0}}, "agreement_between_methods": {"the_level_lies": {"in the gap's upper half": "HSE06, DD-r²SCAN, HISS and r²SCAN"}, "the_lower_barrier_on_the_curves_is": {"the electron's": "HSE06, DD-r²SCAN, HISS and r²SCAN"}, "the_electron's_capture_is": {"inverted": "HSE06, DD-r²SCAN, HISS and r²SCAN"}, "the_hole's_capture_is": {"inverted": "HSE06, DD-r²SCAN, HISS and r²SCAN"}, "range_of_λ_among_the_hybrids_as_percent_of_its_mean": 24}, "atoms_in_HSE06": {"orbital_that_takes_the_carrier": "By Löwdin's projections at x = 0.5 and one k-point, which can make like atoms differ, it has 33% on C5 (mostly p) and 32% on C7 (mostly p), and 5% on the half of the atoms that is furthest from the defect.", "bonds_and_near_distances_that_change_most_Å_from_-2_to_-3": ["C7–Si1 1.832 → 1.783", "C5–Si3 1.829 → 1.782", "Si6–C7 1.834 → 1.793", "Si4–C7 1.829 → 1.792", "C1–C6 3.349 → 3.386", "Si2–C5 1.829 → 1.793", "Si5–C5 1.832 → 1.796", "C3–C1 3.320 → 3.349", "C5–C6 3.335 → 3.360"], "shortest_distances_between_a_vacancy's_neighbours_Å": ["C–C 3.19 → 3.18 (3.09 in the perfect crystal)", "C–C 3.24 → 3.24 (3.08 in the perfect crystal)", "C–C 3.32 → 3.30 (3.09 in the perfect crystal)", "C–C 3.31 → 3.31 (3.08 in the perfect crystal)", "C–C 3.33 → 3.34 (3.08 in the perfect crystal)", "C–C 3.32 → 3.34 (3.09 in the perfect crystal)"], "columns": "atom | place at x = 0, in Å from the defect's middle | move to x = 1, in Å | moments at x = 0 and 1, in μB | Bader charges likewise", "nearest_atoms": ["C1 | 0.88 -0.51 0.75 | 0.00 0.00 0.01 | 1.18 1.20 | -1.69 -1.67", "C2 | -0.77 2.36 0.59 | 0.00 -0.01 0.00 | 0.48 0.47 | -2.38 -2.40", "C3 | -2.44 -0.52 0.59 | -0.02 -0.01 -0.01 | 0.48 0.51 | -2.38 -2.35", "C4 | -0.78 0.45 3.30 | 0.00 0.00 -0.01 | 0.45 0.42 | -2.42 -2.44", "C5 | 2.44 -1.41 -1.94 | 0.01 0.01 0.01 | 0.44 0.10 | -2.41 -2.72", "C6 | 0.78 1.48 -1.94 | 0.00 0.03 -0.01 | 0.47 0.54 | -2.38 -2.31", "C7 | -0.90 -1.41 -1.94 | -0.01 0.02 0.01 | 0.47 0.10 | -2.38 -2.72", "Si1 | -2.28 -0.43 -1.24 | 0.01 -0.03 -0.03 | 0.09 0.05 | 2.88 2.89", "Si2 | 2.29 -3.10 -1.25 | 0.01 0.04 -0.02 | 0.04 0.02 | 2.87 2.87", "Si3 | 3.83 -0.44 -1.26 | -0.01 -0.03 -0.02 | 0.04 0.01 | 2.87 2.88", "Si4 | -0.76 -3.10 -1.26 | -0.01 0.05 -0.02 | 0.04 0.01 | 2.87 2.87", "Si5 | 2.31 -1.33 -3.76 | 0.01 0.00 0.05 | 0.05 0.02 | 2.86 2.86", "Si6 | -0.76 -1.33 -3.77 | -0.01 0.00 0.05 | 0.05 0.01 | 2.86 2.86"]}, "curves_in_HSE06": {"columns": "x | Q in u½Å | the cell's energy in eV above its own minimum, of v_Si–v_Si(-2) | of v_Si–v_Si(-3). Brackets mark a point that the curve leaves out, as one charge's electrons are changing their state there or before it, and a dash one that wasn't obtained.", "points": ["-3.52 | -2.54 | 2.595 | –", "-2.56 | -1.85 | 1.396 | –", "-1.66 | -1.20 | 0.592 | –", "-0.78 | -0.56 | 0.134 | (0.406)", "0.00 | 0.00 | 0.000 | 0.226", "0.25 | 0.18 | 0.014 | 0.134", "0.50 | 0.36 | 0.058 | 0.061", "0.75 | 0.54 | 0.131 | 0.015", "1.00 | 0.72 | 0.235 | 0.000", "1.75 | 1.26 | 0.745 | 0.150", "2.49 | 1.80 | 1.550 | 0.613", "3.23 | 2.33 | (2.630) | 1.412", "3.98 | 2.88 | – | 2.612"]}, "repeats": {"HSE06_in_96_sites_at_one_k_point": {"level_above_valence_band_eV": 2.6, "distance_u½Å": 0.63, "relaxation_energies_eV": [0.3, 0.28], "barriers_eV": {"electron": 0.07, "hole": "over 2.5"}, "sum_of_that_cell's_own_two_relaxation_energies_at_those_structures_eV": {"HSE06 in our DFT code": 0.367, "HSE06 in VASP 6.6.1, at 600 eV": 0.364, "the RPA on HSE06's orbitals, in our DFT code, for which one k-point is rough, above all in a narrow gap": 0.313}}, "HSE06_in_320_sites_at_one_k_point": {"level_above_valence_band_eV": 2.65, "distance_u½Å": 0.74, "relaxation_energies_eV": [0.32, 0.3], "barriers_eV": {"electron": 0.04, "hole": "over 2.5"}, "cross_sections_at_300_K_cm²": {"electron": 1.5e-19, "hole": "under 1e-24"}}, "hole's_barrier_in_HSE06_by_a_search_in_all_coordinates_eV": "over 2.5, by extrapolation"}, "host_crystal": {"primitive_cell_Å": ["3.0779 0.0000 0.0000", "-1.5390 2.6655 0.0000", "0.0000 0.0000 10.0772"], "supercell_matrix": [[0, 4, 0], [2, -1, -1], [-5, -2, 0]], "nearest_image_Å": 12.3, "means_over_directions_in_r²SCAN": {"optical_permittivity": 6.64, "static_permittivity": 10.0, "mean_longitudinal_optical_phonon_meV": 121}, "masses_of_one_band_and_valley_in_HSE06": {"electron": {"density_of_states": 0.35, "harmonic_mean": 0.34}, "hole": {"density_of_states": 1.6, "harmonic_mean": 0.68}}}, "notes_on_the_results": {"notes_with_values_in_HSE06_unless_they_name_another_method": ["This v_Si–v_Si(-2) lies 0.31 eV above the lowest that was found at that charge, which lies on the quasi-cubic site of Si and the quasi-cubic site of Si and has a net spin of 4 μB against this one's 6. The level between the two charges' lowest states, which needs a change of site, is at 2.91 eV from the valence band's edge.", "The search for starts, in HSE06 or r²SCAN, met a state well under its own lowest v_Si–v_Si(-2), at this charge or another, in which the host had rearranged further or another defect had formed. That state wasn't taken as a start.", "This v_Si–v_Si(-3) lies 0.07 eV above the lowest that was found at that charge, which lies on the hexagonal site of Si and the hexagonal site of Si. The level between the two charges' lowest states, which needs a change of site, is at 2.91 eV from the valence band's edge.", "The search for starts, in HSE06 or r²SCAN, met a state well under its own lowest v_Si–v_Si(-3), at this charge or another, in which the host had rearranged further or another defect had formed. That state wasn't taken as a start.", "In the search for starts this pair at -2 and -3 lay above its separated parts at every Fermi level, so there it isn't bound, and would last only while they can't move."]}, "run_times": ["HSE06 relaxation and search for lower electronic states in our DFT code, 3 runs (158 atoms): 24 to 40 s each on one H200.", "HSE06 relaxation and search for lower electronic states in our DFT code (158 atoms): 40 s on one H100.", "HSE06 in our DFT code: both charges' relaxations, the points of both curves, and the searches for lower electronic states, 3 runs (94 to 318 atoms): 84 to 310 s each on one H200.", "HSE06 relaxation of the perfect supercell, and band edges in the primitive cell, in our DFT code, 3 runs (96 to 320 atoms): 11 to 17 s each on one H200.", "HSE06 electron–phonon couplings with the band edges in our DFT code, 2 runs (158 to 318 atoms): 124 to 255 s each on one H200.", "DD-r²SCAN in our DFT code: both charges' relaxations, the points of both curves, and the searches for lower electronic states (158 atoms): 233 s on one H200.", "DD-r²SCAN relaxation of the perfect supercell, and band edges in the primitive cell, in our DFT code (160 atoms): 15 s on one H100.", "HISS in our DFT code: both charges' relaxations, the points of both curves, and the searches for lower electronic states (158 atoms): 265 s on one H200.", "HISS relaxation of the perfect supercell, and band edges in the primitive cell, in our DFT code (160 atoms): 33 s on one H200.", "r²SCAN in our DFT code: both charges' relaxations, the points of both curves, and the searches for lower electronic states (158 atoms): 582 s on 32 vCPUs (AMD EPYC).", "r²SCAN relaxation of the perfect supercell, and band edges in the primitive cell, in our DFT code (160 atoms): 17 s on 32 vCPUs (AMD EPYC).", "HSE06 search for the two states' crossing in all coordinates, in our DFT code, 2 runs (158 atoms): 390 to 530 s each on one H200.", "two points in the RPA on HSE06's orbitals in our DFT code, in the small cell, 2 runs (94 atoms): 169 to 183 s each on one H200."]}